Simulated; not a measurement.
{"series": "Guests put into the same voids of amorphous Ta₇₅Si₂₅, in which only the guest changes", "guest": "Nb", "host": "amorphous Ta₇₅Si₂₅", "what": "One extra Nb atom, put in turn into each cell's roomiest void and the roomiest that lies 4.5 Å or more from that, and the lowest way that was found out of the place in which it comes to rest. That can be the site of a host atom, which it has pushed away. These are single hops, often uphill or with neighbours moving too, and not a path across the film.", "method": "Plane-wave PAW DFT in our DFT code, in neutral cells at the host's own lattice, with a Gaussian smearing of 0.1 eV and no vibrational terms. r²SCAN relaxed the atoms to about 0.025 eV/Å, and ran climbing-image elastic bands to 0.06, at the one k-point (¼, ¼, ¼) and without the program's default test that a top has only one unstable direction. Its energies are single points with a search for lower electronic states, on a shifted 2×2×2 mesh, with a smooth cutoff centred on 510 eV, and are extrapolated to no smearing. PBEsol and RPBE have the same structures, scaled to the host's volume in that functional, with no relaxation or search of their own, so a very low barrier can come out negative. They start from r²SCAN's state, or for a foreign guest from V to Ni afresh, with a moment on it.", "search": "The learned potential PET-MAD-S 1.6 let the guest fall, up to six times, to any lower state that it found within 2 Å or behind a barrier under 0.3 eV. It then pulled it in up to 16 directions until it rested in a well 2 Å or more away, and relaxed up to six of those paths. r²SCAN ran up to four of the lowest. From r²SCAN's start, another learned potential then made bands to up to 32 points around the guest, and r²SCAN ran up to three of the lowest. Where r²SCAN met a lower start, both searches proposed again from there, for up to six rounds in all. r²SCAN's lowest band from the last start that moves the guest 1.8 Å or more is given, with any that ends in a well preferred. In 2 of the voids a like guest's result pointed to a much lower path or site, so its path, or its whole structure with this guest in its place, was tried too, with more rounds from any lower start. ", "definitions": "The solution energy is the cell's with the guest, less the host's and that of an atom of the guest's element. Where the host relaxed to a lower state once the guest was taken out, that state is the reference (host_settled_by_eV). The barrier is the path's top over its start, and the top over the element is the sum of those two. Any settling of the glass along the path counts in its top and end. An element's reference is its crystal, relaxed in each functional: body-centred cubic Nb. A rate is (kT/h) exp(−barrier/kT), with that prefactor assumed, for a guest that is already at the start. It ignores the hop back, and so is no rate of diffusion. Neighbours lie within 0.45 Å of the sum of the two covalent radii. Charges and volumes are Bader's, and are null where the program warned of unstable basins at or beside the guest, and for Be, whose charges proved erratic. Moments are Hirshfeld's, and in a host that is otherwise no magnet a small one on the cell alone may be an artefact. atoms_near lists those within 3.6 Å of the guest, by their x, y and z from it in Å. band is at the one k-point, and gives each image's distance of the guest from its start in Å, and its energy in eV. Of the other bands, an unfinished one was usually stopped as too high, so its top is no saddle, and one to no well ends under 0.05 eV below its top. band's_warnings are the program's own codes. estimated_change_at_a_relaxed_volume_eV comes from the pressures and the bulk modulus, and isn't included in any value.", "lab_check": "This missed its check. It rests on three loose measurements of Cu's activation energy, with a mark of 25% on average. The last probably includes the energy of solution, and our mean top over the element is 58% under it. We found no value that we could use for amorphous Ta–N, Ta–Si–N, Ti–Si–N, W–N or a carbide. In 32 scored cases in metallic glasses the same barrier was on average 53% off, and too low in all. So these single hops' barriers and rates shouldn't be taken for those of long-range diffusion. No solution energy was checked.", "known_errors": "Sites differ, so in nitrides and carbides a case's mean solution energy has a standard error of about 0.24 eV (34% of its typical size), and its mean barrier one of 0.23 eV (18%). In other hosts those are 0.16 eV (26%) and 0.18 eV (16%). A missed path leaves a barrier too high, and a missed site leaves a solution energy too high and usually its barrier too low. A settling of the glass that no run exposed counts as binding, and leaves a solution energy too low. The later rounds of the search lowered the first round's top by over 0.1 eV in 161 of 791 voids. In 5% of hops the motion across the top is chiefly the host's, so the barrier of the guest's own step may differ. In 15 cases, a search twice as hard from another seed moved 90 solution energies by a mean of 0.24 eV (31% of their mean size): 22 down and 14 up by over 0.1 eV, and at worst by 2.0. It moved 88 barriers by a mean of 0.29 eV (22% of their mean size): 22 down and 24 up by over 0.1 eV, and at worst by 2.5. It moved those 15 cases' mean barriers by a mean of 0.16 eV (12% of their mean size). Going from the one k-point to the mesh moved 1309 barriers of voids and vacancies by a mean of 0.05 eV (5% of their mean size), and a 3×3×3 mesh then moved 16 voids' barriers by a mean of 0.02 eV (1% of their mean size). VASP's r²SCAN, on the same structures, differed from 23 barriers by a mean of 0.005 eV (0.5% of their mean size). The test of a top's order left 13 voids' barriers unchanged, 12 of them in metallic glasses. Three more, in trial cells of nitrides, gave no comparison, as the repeat found a lower start. No larger cell was tried.", "the_host": {"cells": "3 periodic cells with no surface, chosen from four or five for a low energy and no strong Bragg peak, though so small a cell can be partly ordered or demixed. Learned potentials quenched them from the melt (NEP89, under 1 GPa, at about 4 and 60 K/ps). The learned PET-MAD-S 1.6 annealed each briefly and kept whichever of 770 or more local disturbances, swaps of unlike atoms among them, lowered it, and r²SCAN relaxed it to about zero stress. Such a glass can still settle further, and a deposited film can be more porous, less pure or crystalline.", "atoms_in_a_cell": {"Si": 25, "Ta": 75}, "in_r²SCAN_without_spin": {"density_g_cm3": 13.92, "one_cell's_rough_bulk_modulus_GPa": 210, "states_at_the_Fermi_level_per_eV_and_atom": 0.59, "mean_Bader_charges_e": {"Si": -1.31, "Ta": 0.44}}}, "over_the_voids": {"solution_energy_eV": {"count": 6, "mean": {"r²SCAN": 1.31, "PBEsol": 1.25, "RPBE": 1.25}, "r²SCAN's_range": [1.08, 1.7], "r²SCAN's_standard_error": 0.1, "methods'_agreement_beyond_0.05_eV": {"on_each_member's_sign": {"agree": 6, "disagree": 0}, "on_each_pair's_order": {"agree": 11, "disagree": 0, "too_close_to_tell": 4}}}, "barrier_eV": {"count": 6, "mean": {"r²SCAN": 1.43, "PBEsol": 1.33, "RPBE": 1.27}, "r²SCAN's_range": [1.08, 1.87], "r²SCAN's_standard_error": 0.11, "methods'_agreement_beyond_0.05_eV": {"on_each_member's_sign": {"agree": 6, "disagree": 0}, "on_each_pair's_order": {"agree": 14, "disagree": 0, "too_close_to_tell": 1}}}, "top_over_the_element_eV": {"count": 6, "mean": {"r²SCAN": 2.74, "PBEsol": 2.58, "RPBE": 2.51}, "r²SCAN's_range": [2.32, 3.13], "r²SCAN's_standard_error": 0.12, "methods'_agreement_beyond_0.05_eV": {"on_each_member's_sign": {"agree": 6, "disagree": 0}, "on_each_pair's_order": {"agree": 14, "disagree": 0, "too_close_to_tell": 1}}}}, "voids": [{"cell": 1, "doubts": ["Some of these results are doubtful; see the notes after them."], "solution_energy_eV": {"r²SCAN": 1.53, "PBEsol": 1.43, "RPBE": 1.44}, "barrier_eV": {"r²SCAN": 1.08, "PBEsol": 0.96, "RPBE": 0.84}, "top_over_the_element_eV": {"r²SCAN": 2.61, "PBEsol": 2.39, "RPBE": 2.28}, "end_over_start_eV": {"r²SCAN": -0.41, "PBEsol": -0.31, "RPBE": -0.36}, "log10_of_the_hop's_rate_per_s": {"100 °C": {"r²SCAN": -1.7, "PBEsol": -0.1, "RPBE": 1.5, "spread": 3.2}, "400 °C": {"r²SCAN": 5.1, "PBEsol": 6.0, "RPBE": 6.9, "spread": 1.8}}, "in_r²SCAN": {"start's_distance_from_the_void_Å": 1.3, "at_the_start": {"neighbours": {"Si": {"count": 3, "shortest_Å": 2.48, "mean_Å": 2.83}, "Ta": {"count": 12, "shortest_Å": 2.56, "mean_Å": 3.15}}, "charge_e": 0.26, "volume_Å³": 16.0, "moment_μB": 0.0, "atoms_near": "Si -0.75 1.38 -1.92; Ta 1.82 -1.17 1.37; Ta -0.16 -2.50 -0.81; Ta -0.42 2.47 0.80; Ta -1.15 -1.78 1.88; Si 2.17 1.55 0.98; Ta 1.10 -0.45 -2.68; Ta -2.89 0.91 -0.17; Si -2.55 -1.87 -0.40; Ta 1.60 2.51 -1.40; Ta -1.79 -0.82 -2.79; Ta 0.87 1.31 3.08; Ta 3.44 0.46 -0.88"}, "host_atoms_displaced_over_1_Å_at_the_start": {"Ta": 1}, "rise_in_the_cell's_pressure_on_insertion_GPa": 2.39, "estimated_change_at_a_relaxed_volume_eV": {"solution_energy": -0.15, "barrier": -0.04}, "at_the_top": {"neighbours": {"Si": {"count": 2, "shortest_Å": 2.47, "mean_Å": 2.58}, "Ta": {"count": 11, "shortest_Å": 2.52, "mean_Å": 3.11}}, "charge_e": 0.16, "volume_Å³": 16.3, "moment_μB": 0.0, "atoms_near": "Si -0.81 1.28 -1.96; Ta -0.56 2.33 0.78; Ta -0.33 -2.38 -0.80; Ta 1.90 -1.45 1.15; Si 2.05 1.46 0.94; Ta -1.34 -1.78 1.86; Ta 1.17 -0.57 -2.65; Ta -3.06 0.78 -0.20; Ta 1.42 2.62 -1.44; Ta 0.72 1.21 3.05; Si -2.76 -1.95 -0.45; Ta 3.36 0.43 -0.99; Ta -1.91 -0.90 -2.84"}, "moving_most_across_the_top": "Ta, 8.4 Å from the guest", "at_the_end": {"neighbours": {"Si": {"count": 2, "shortest_Å": 2.63, "mean_Å": 2.66}, "Ta": {"count": 11, "shortest_Å": 2.76, "mean_Å": 3.14}}, "charge_e": 0.51, "volume_Å³": 16.8, "moment_μB": 0.0}, "jump_Å": 2.1, "neighbours_left_behind": 7, "other_atoms_that_moved_over_1_Å": ["Ta 2.4", "Ta 2.4", "Ta 2.3", "Ta 2.1", "Ta 1.1", "Si 1.0"], "band": [[0.0, 0.0], [0.1, 0.09], [0.1, 0.2], [0.1, 0.69], [0.1, 0.9], [0.2, 0.87], [0.3, 0.47], [1.0, 0.44], [1.4, 0.42], [1.8, 0.02], [2.1, -0.52]], "other_bands'_tops_eV": ["1.27", "1.27", "1.34", "1.50 (unfinished)", "1.51 (unfinished)", "1.53 (unfinished)", "1.53 (unfinished)", "1.60 (unfinished)"], "moved_with_spin": false, "rise_in_the_cell's_pressure_from_start_to_top_GPa": 0.3}, "notes_on_the_results": {"doubts": ["The motion across the top is chiefly that of other atoms, so the barrier of the hopping atom's own step may differ."]}}, {"cell": 1, "solution_energy_eV": {"r²SCAN": 1.26, "PBEsol": 1.24, "RPBE": 1.13}, "barrier_eV": {"r²SCAN": 1.87, "PBEsol": 1.68, "RPBE": 1.77}, "top_over_the_element_eV": {"r²SCAN": 3.13, "PBEsol": 2.92, "RPBE": 2.9}, "end_over_start_eV": {"r²SCAN": 0.45, "PBEsol": 0.35, "RPBE": 0.46}, "log10_of_the_hop's_rate_per_s": {"100 °C": {"r²SCAN": -12.3, "PBEsol": -9.9, "RPBE": -11.0, "spread": 2.4}, "400 °C": {"r²SCAN": -0.8, "PBEsol": 0.5, "RPBE": -0.1, "spread": 1.3}}, "in_r²SCAN": {"start's_distance_from_the_void_Å": 0.7, "at_the_start": {"neighbours": {"Si": {"count": 5, "shortest_Å": 2.56, "mean_Å": 2.71}, "Ta": {"count": 10, "shortest_Å": 2.73, "mean_Å": 3.19}}, "charge_e": 0.65, "volume_Å³": 14.8, "moment_μB": 0.0, "atoms_near": "Si 1.11 0.11 2.31; Si -2.36 -0.31 0.98; Ta -0.44 -1.07 -2.47; Ta 0.43 2.47 1.09; Si -2.27 0.28 -1.53; Si 0.40 -2.69 -0.61; Ta 2.38 -0.94 -1.24; Si 1.95 1.69 -1.29; Ta -0.58 -2.30 1.81; Ta -0.50 2.30 -2.09; Ta -2.27 2.21 0.16; Ta 3.08 1.20 1.01; Ta -2.54 -2.48 -0.42"}, "host_atoms_displaced_over_1_Å_at_the_start": {"Si": 1, "Ta": 1}, "rise_in_the_cell's_pressure_on_insertion_GPa": 2.58, "estimated_change_at_a_relaxed_volume_eV": {"solution_energy": -0.17, "barrier": 0.0}, "at_the_top": {"neighbours": {"Si": {"count": 2, "shortest_Å": 2.5, "mean_Å": 2.53}, "Ta": {"count": 9, "shortest_Å": 2.5, "mean_Å": 3.0}}, "charge_e": 0.2, "volume_Å³": 15.6, "moment_μB": 0.0, "atoms_near": "Ta -2.41 -0.55 0.38; Si -1.24 -0.75 -2.04; Ta 2.32 0.71 0.69; Si 0.17 2.40 0.85; Ta -0.26 0.57 2.64; Ta 0.77 1.55 -2.11; Ta 0.40 -2.64 -0.59; Ta 1.91 -0.98 -2.45; Ta 1.42 -2.07 2.07; Si 2.77 -1.80 0.00; Ta -1.38 -2.67 1.93"}, "moving_most_across_the_top": "the guest", "at_the_end": {"neighbours": {"Si": {"count": 4, "shortest_Å": 2.56, "mean_Å": 2.87}, "Ta": {"count": 9, "shortest_Å": 2.63, "mean_Å": 2.9}}, "charge_e": 0.39, "volume_Å³": 15.2, "moment_μB": 0.0}, "jump_Å": 3.82, "neighbours_left_behind": 10, "other_atoms_that_moved_over_1_Å": ["Ta 1.3", "Si 1.2", "Si 1.2", "Ta 1.2", "Ta 1.0"], "band": [[0.0, 0.0], [0.1, 0.27], [0.6, 0.67], [1.1, 0.74], [1.5, 0.34], [1.6, 0.44], [2.3, 1.58], [3.0, 2.03], [3.6, 1.49], [3.8, 0.89], [3.8, 0.66]], "other_bands'_tops_eV": ["2.06", "2.51 (unfinished)", "2.91 (unfinished)", "3.57 (unfinished)"], "moved_with_spin": false, "rise_in_the_cell's_pressure_from_start_to_top_GPa": 0.04}}, {"cell": 2, "took_the_site_of_a_host_atom": "Si", "solution_energy_eV": {"r²SCAN": 1.18, "PBEsol": 1.22, "RPBE": 1.13}, "barrier_eV": {"r²SCAN": 1.54, "PBEsol": 1.52, "RPBE": 1.42}, "top_over_the_element_eV": {"r²SCAN": 2.72, "PBEsol": 2.74, "RPBE": 2.55}, "end_over_start_eV": {"r²SCAN": 0.73, "PBEsol": 0.73, "RPBE": 0.77}, "log10_of_the_hop's_rate_per_s": {"100 °C": {"r²SCAN": -7.9, "PBEsol": -7.6, "RPBE": -6.3, "spread": 1.6}, "400 °C": {"r²SCAN": 1.6, "PBEsol": 1.8, "RPBE": 2.5, "spread": 0.9}}, "in_r²SCAN": {"start's_distance_from_the_void_Å": 1.6, "at_the_start": {"neighbours": {"Si": {"count": 3, "shortest_Å": 2.69, "mean_Å": 2.76}, "Ta": {"count": 10, "shortest_Å": 2.6, "mean_Å": 3.05}}, "charge_e": 0.31, "volume_Å³": 16.3, "moment_μB": 0.0}, "host_atoms_displaced_over_1_Å_at_the_start": {"Si": 1}, "rise_in_the_cell's_pressure_on_insertion_GPa": 2.28, "estimated_change_at_a_relaxed_volume_eV": {"solution_energy": -0.14, "barrier": -0.06}, "at_the_top": {"neighbours": {"Si": {"count": 4, "shortest_Å": 2.5, "mean_Å": 2.67}, "Ta": {"count": 9, "shortest_Å": 2.74, "mean_Å": 3.06}}, "charge_e": 0.47, "volume_Å³": 15.5, "moment_μB": 0.0, "atoms_near": "Si 0.60 1.70 1.73; Si 1.18 1.14 -1.91; Si -2.59 0.33 0.41; Ta -1.43 1.71 -1.59; Ta -1.60 -2.25 -0.05; Ta 1.97 -0.37 1.90; Ta -1.32 -0.31 2.63; Si 0.27 -2.34 1.88; Ta 1.46 -2.59 -0.54; Ta -0.40 -1.56 -2.70; Ta 1.02 3.17 -0.30; Ta 3.26 0.69 -0.48; Ta -1.75 2.54 1.51"}, "moving_most_across_the_top": "Si, 2.5 Å from the guest", "at_the_end": {"neighbours": {"Si": {"count": 3, "shortest_Å": 2.6, "mean_Å": 2.87}, "Ta": {"count": 10, "shortest_Å": 2.75, "mean_Å": 3.11}}, "charge_e": 0.3, "volume_Å³": 17.0, "moment_μB": 0.0}, "jump_Å": 2.1, "neighbours_left_behind": 6, "other_atoms_that_moved_over_1_Å": ["Si 3.2", "Si 2.8", "Ta 2.1"], "band": [[0.0, 0.0], [0.4, 0.69], [0.9, 1.24], [1.4, 0.55], [1.7, 0.46], [1.7, 0.67], [1.7, 1.26], [1.8, 1.53], [2.0, 1.13], [2.1, 0.96], [2.1, 0.74]], "other_bands'_tops_eV": ["2.59", "3.71", "5.00", "3.81 (to no well)", "4.43 (to no well)", "4.82 (unfinished)", "4.96 (unfinished)"], "proposed_paths_that_gave_no_band": 1, "moved_with_spin": false, "rise_in_the_cell's_pressure_from_start_to_top_GPa": 0.45}}, {"cell": 2, "solution_energy_eV": {"r²SCAN": 1.7, "PBEsol": 1.6, "RPBE": 1.6}, "barrier_eV": {"r²SCAN": 1.36, "PBEsol": 1.2, "RPBE": 1.17}, "top_over_the_element_eV": {"r²SCAN": 3.05, "PBEsol": 2.8, "RPBE": 2.78}, "end_over_start_eV": {"r²SCAN": -0.02, "PBEsol": 0.03, "RPBE": -0.06}, "log10_of_the_hop's_rate_per_s": {"100 °C": {"r²SCAN": -5.4, "PBEsol": -3.3, "RPBE": -2.9, "spread": 2.5}, "400 °C": {"r²SCAN": 3.0, "PBEsol": 4.2, "RPBE": 4.4, "spread": 1.4}}, "host_settled_by_eV": {"r²SCAN": 0.09}, "in_r²SCAN": {"start's_distance_from_the_void_Å": 1.4, "at_the_start": {"neighbours": {"Si": {"count": 3, "shortest_Å": 2.58, "mean_Å": 2.65}, "Ta": {"count": 10, "shortest_Å": 2.43, "mean_Å": 3.04}}, "charge_e": 0.16, "volume_Å³": 15.3, "moment_μB": 0.0}, "host_atoms_displaced_over_1_Å_at_the_start": {"Ta": 1}, "rise_in_the_cell's_pressure_on_insertion_GPa": 2.23, "estimated_change_at_a_relaxed_volume_eV": {"solution_energy": -0.13, "barrier": -0.03}, "at_the_top": {"neighbours": {"Si": {"count": 3, "shortest_Å": 2.48, "mean_Å": 2.75}, "Ta": {"count": 9, "shortest_Å": 2.61, "mean_Å": 2.97}}, "charge_e": 0.25, "volume_Å³": 16.0, "moment_μB": 0.0, "atoms_near": "Si 1.88 -0.90 1.33; Ta -1.70 1.72 0.98; Ta -1.85 -1.44 -1.29; Si -1.78 1.31 -1.63; Ta 0.74 2.40 -1.15; Ta 2.50 -0.11 -1.17; Ta -0.37 -2.24 1.65; Ta 1.75 1.86 1.39; Si -2.61 -0.82 1.28; Ta 0.87 -3.01 -0.81; Ta 0.19 0.65 -3.37; Ta 0.86 0.18 3.44"}, "moving_most_across_the_top": "Ta, 2.6 Å from the guest", "at_the_end": {"neighbours": {"Si": {"count": 5, "shortest_Å": 2.59, "mean_Å": 2.72}, "Ta": {"count": 11, "shortest_Å": 2.77, "mean_Å": 3.23}}, "charge_e": 0.78, "volume_Å³": 14.7, "moment_μB": 0.0}, "jump_Å": 3.56, "neighbours_left_behind": 8, "other_atoms_that_moved_over_1_Å": ["Ta 2.7", "Si 1.2"], "band": [[0.0, 0.0], [0.5, 0.44], [1.1, 0.58], [1.6, 0.51], [1.7, 0.84], [2.2, 1.34], [2.6, 0.7], [3.4, 0.51], [3.5, 0.72], [3.6, 0.16], [3.6, 0.0]], "other_bands'_tops_eV": ["1.34", "1.45", "1.45", "1.65 (unfinished)", "1.73 (unfinished)"], "moved_with_spin": false, "rise_in_the_cell's_pressure_from_start_to_top_GPa": 0.21}}, {"cell": 3, "took_the_site_of_a_host_atom": "Ta", "doubts": ["Some of these results are doubtful; see the notes after them."], "solution_energy_eV": {"r²SCAN": 1.11, "PBEsol": 0.98}, "barrier_eV": {"r²SCAN": 1.48, "PBEsol": 1.4, "RPBE": 1.31}, "top_over_the_element_eV": {"r²SCAN": 2.59, "PBEsol": 2.38, "RPBE": 2.43}, "end_over_start_eV": {"r²SCAN": 1.48, "PBEsol": 1.38, "RPBE": 1.3}, "log10_of_the_hop's_rate_per_s": {"100 °C": {"r²SCAN": -7.2, "PBEsol": -6.0, "RPBE": -4.8, "spread": 2.4}, "400 °C": {"r²SCAN": 2.0, "PBEsol": 2.7, "RPBE": 3.3, "spread": 1.3}}, "in_r²SCAN": {"start's_distance_from_the_void_Å": 2.4, "at_the_start": {"neighbours": {"Si": {"count": 3, "shortest_Å": 2.64, "mean_Å": 2.73}, "Ta": {"count": 11, "shortest_Å": 2.81, "mean_Å": 3.08}}, "charge_e": 0.62, "volume_Å³": 15.7, "moment_μB": 0.0}, "host_atoms_displaced_over_1_Å_at_the_start": {"Si": 1, "Ta": 4}, "rise_in_the_cell's_pressure_on_insertion_GPa": 2.16, "estimated_change_at_a_relaxed_volume_eV": {"solution_energy": -0.12, "barrier": -0.03}, "at_the_top": {"neighbours": {"Si": {"count": 1, "shortest_Å": 2.73, "mean_Å": 2.73}, "Ta": {"count": 10, "shortest_Å": 2.62, "mean_Å": 2.93}}, "charge_e": 0.21, "volume_Å³": 16.6, "moment_μB": 0.0, "atoms_near": "Ta -1.23 1.35 1.87; Ta -0.48 0.67 -2.52; Si -1.95 -1.19 -1.50; Ta 2.02 0.48 1.82; Ta 0.36 -2.03 -1.97; Ta -1.33 -2.48 0.62; Ta 0.63 2.84 0.19; Ta -0.10 -1.22 2.68; Ta 1.92 -2.30 0.59; Ta -3.20 0.32 0.18; Si 1.92 1.87 -1.81; Ta 2.88 -0.59 -1.74; Si -1.93 2.71 -0.86"}, "moving_most_across_the_top": "Si, 3.2 Å from the guest", "at_the_end": {"neighbours": {"Si": {"count": 1, "shortest_Å": 2.7, "mean_Å": 2.7}, "Ta": {"count": 10, "shortest_Å": 2.6, "mean_Å": 2.9}}, "charge_e": 0.13, "volume_Å³": 16.7, "moment_μB": 0.0}, "jump_Å": 2.41, "neighbours_left_behind": 7, "other_atoms_that_moved_over_1_Å": ["Ta 1.8", "Ta 1.5"], "band": [[0.0, 0.0], [0.1, 0.35], [0.1, 0.53], [0.5, 1.14], [1.1, 1.21], [1.1, 1.2], [1.2, 1.05], [1.5, 1.2], [2.1, 1.5], [2.4, 1.58], [2.4, 1.52]], "other_bands'_tops_eV": ["1.98 (unfinished)", "2.63 (unfinished)", "2.97 (unfinished)", "4.13 (unfinished)", "4.17 (unfinished)", "7.30 (unfinished)"], "moved_with_spin": false, "rise_in_the_cell's_pressure_from_start_to_top_GPa": 0.24}, "notes_on_the_results": {"doubts": ["The end lies under 0.05 eV below the top, on the band or in the single points, so the guest may fall straight back."]}}, {"cell": 3, "solution_energy_eV": {"r²SCAN": 1.08, "PBEsol": 1.01, "RPBE": 1.05}, "barrier_eV": {"r²SCAN": 1.24, "PBEsol": 1.24, "RPBE": 1.1}, "top_over_the_element_eV": {"r²SCAN": 2.32, "PBEsol": 2.25, "RPBE": 2.16}, "end_over_start_eV": {"r²SCAN": 1.05, "PBEsol": 1.06, "RPBE": 0.95}, "log10_of_the_hop's_rate_per_s": {"100 °C": {"r²SCAN": -3.9, "PBEsol": -3.9, "RPBE": -2.0, "spread": 1.9}, "400 °C": {"r²SCAN": 3.8, "PBEsol": 3.8, "RPBE": 4.9, "spread": 1.1}}, "in_r²SCAN": {"start's_distance_from_the_void_Å": 3.2, "at_the_start": {"neighbours": {"Si": {"count": 2, "shortest_Å": 2.68, "mean_Å": 2.7}, "Ta": {"count": 11, "shortest_Å": 2.59, "mean_Å": 3.01}}, "charge_e": 0.14, "volume_Å³": 16.1, "moment_μB": 0.0, "atoms_near": "Ta -1.05 1.50 -1.83; Ta -2.09 -1.57 -0.44; Ta 0.61 -1.61 2.03; Si 1.17 0.28 -2.40; Si -1.67 -0.60 2.07; Ta 2.05 1.78 -0.40; Ta -0.02 1.50 2.37; Ta 2.54 -1.13 -0.66; Ta -2.63 1.42 0.67; Ta 0.15 -3.31 -0.08; Ta -0.82 -1.33 -3.06; Ta 2.91 0.19 1.91; Ta -0.04 3.49 0.31"}, "host_atoms_displaced_over_1_Å_at_the_start": {"Si": 1, "Ta": 3}, "rise_in_the_cell's_pressure_on_insertion_GPa": 2.36, "estimated_change_at_a_relaxed_volume_eV": {"solution_energy": -0.14, "barrier": -0.06}, "at_the_top": {"neighbours": {"Si": {"count": 2, "shortest_Å": 2.65, "mean_Å": 2.67}, "Ta": {"count": 11, "shortest_Å": 2.63, "mean_Å": 3.12}}, "charge_e": 0.22, "volume_Å³": 17.0, "moment_μB": 0.0, "atoms_near": "Ta -1.36 -1.23 -1.89; Si -0.44 2.22 -1.37; Ta 2.68 -0.17 0.27; Si 1.09 -2.26 -0.99; Ta -2.21 -0.33 1.54; Ta 1.34 2.17 1.14; Ta 0.62 -0.18 2.93; Ta -2.78 1.01 -1.30; Ta 2.02 1.62 -2.07; Ta -1.82 2.67 0.79; Ta -1.19 -3.10 0.29"}, "moving_most_across_the_top": "the guest", "at_the_end": {"neighbours": {"Si": {"count": 2, "shortest_Å": 2.55, "mean_Å": 2.62}, "Ta": {"count": 11, "shortest_Å": 2.52, "mean_Å": 3.09}}, "charge_e": 0.26, "volume_Å³": 16.4, "moment_μB": 0.0}, "jump_Å": 2.23, "neighbours_left_behind": 6, "other_atoms_that_moved_over_1_Å": ["Ta 1.8", "Si 1.4", "Si 1.4", "Ta 1.4", "Si 1.3", "Ta 1.0"], "band": [[0.0, 0.0], [0.1, 0.25], [0.1, 0.47], [0.2, 0.41], [0.3, 0.34], [0.5, 0.36], [1.2, 0.79], [1.6, 0.84], [1.7, 0.93], [2.0], [2.2, 1.03]], "other_bands'_tops_eV": ["1.49 (unfinished)", "1.54 (unfinished)", "1.67 (unfinished)", "1.75 (unfinished)"], "moved_with_spin": false, "rise_in_the_cell's_pressure_from_start_to_top_GPa": 0.45}}], "run_times": ["a search for paths on the learned potential PET-MAD-S 1.6 (101 atoms): 3,926 s on 16 vCPUs (AMD EPYC).", "r²SCAN relaxations and elastic bands in our DFT code, for a guest in a void, 20 runs (101 atoms): 35 to 177 s each on one H100.", "searches for saddles and their ends with a learned potential, and not DFT, 8 runs (101 atoms): 38 to 125 s each on one shared H100.", "a search for paths on the learned potential PET-MAD-S 1.6, 2 runs (101 atoms): 1,558 to 2,021 s each on 4 vCPUs (AMD EPYC, Intel Xeon).", "searches for lower electronic states, and single points in r²SCAN, PBEsol and RPBE, in our DFT code, 8 runs (100 to 101 atoms): 49 to 168 s each on one H100.", "r²SCAN relaxation of an element's crystal in our DFT code (1 atoms): 9 s on 8 vCPUs (AMD EPYC).", "PBEsol relaxation of an element's crystal in our DFT code (1 atoms): 7 s on 8 vCPUs (AMD EPYC).", "RPBE relaxation of an element's crystal in our DFT code (1 atoms): 6 s on 8 vCPUs (AMD EPYC).", "searches for lower electronic states, and single points in r²SCAN, PBEsol and RPBE, in our DFT code, 2 runs (100 atoms): 44 to 47 s each on one H200."]}